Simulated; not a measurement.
{"material": "NbPd₃ on GaAs(001)", "family": "metallic compounds on III–V and II–VI semiconductors", "design": {"semiconductor": "GaAs", "face": "(001)", "contact": "NbPd3"}, "name": "NbPd₃ on GaAs(001)", "semiconductor": "GaAs", "semiconductor_face": "(001)", "contact": "NbPd3", "contact_structure": "relaxed from COD 1538101", "contact_space_group": "I4/mmm", "spin": "none, so any magnetic order is left out", "terminating_element": null, "segregated_element": null, "method": "Periodic cells of alternating semiconductor and contact, each with two interfaces and its own orientation of the contact, which takes the strain. The learned potential PET-MAD chose each cell's endings and arrangement. Our DFT code then relaxed all but the semiconductor's middle in r²SCAN (PAW, 480 eV). A barrier joins r²SCAN's Fermi level to the bulk's HSE06 band edges through the electrostatic potential in that middle, with spin–orbit coupling in the valence edge. It and the interface energy are means of the cell's two interfaces. The interface energy is against the bulk semiconductor and the strained contact, whose strain energy is the learned potential's, at the chemical potentials given, which are in the middle of any range that is left free, and against the pure element for any added atoms. That with no reservoir has each cell at the potentials that favour it least, of those that the two crystals allow. A relaxation has settled once its forces are under 0.12 eV/Å and the next step promises under 0.03 eV, or once they are under 0.35 eV/Å and two steps have gained under 0.03 eV.", "check_against_measurements": {"summary": "This method failed its comparison with measurements on such contacts. Against 47 published barriers of cleanly laid contacts on III–V crystals, nearly all pure metals and two on an antimony-covered face, it was 0.30 eV off (root mean square), and 0.19 eV too low on average. The difference between two contacts on one crystal was 0.22 eV off, which is worse than the 0.17 eV of predicting none, though the difference between two semiconductors under one metal did beat that. These compounds, the ordered alloys and interface energies are unchecked. So these values are this method's, and aren't known to be a real contact's.", "properties": {}}, "notes": ["arsenic's chemical potential is against its layers as r²SCAN relaxed them, which lie much further apart than in grey arsenic", "every interface is clean and at 0 K; the search lets the outer 3 to 4 Å of each crystal mix, which for a reactive metal can take up most or all of the contact, as that may be only 11 Å thick", "the search is short and can miss the lowest arrangement, and the barriers have no image lowering or band bending", "the k-mesh is shifted to leave out the zone's centre, so states at a band's very edge aren't sampled; a negative barrier means that the Fermi level lies in the band, and its size is rough", "VASP supplied the band edges' small steps from the k-mesh to the true extrema, and the spin–orbit shift"], "electron_barrier_eV": 0.59, "hole_barrier_eV": 0.64, "hse06_band_gap_eV": 1.23, "interface_energy_J_per_m2": 0.57, "interface_energy_with_no_reservoir_J_per_m2": 1.03, "values_are": "means over the cells", "cells_without_a_result": 0, "barrier_standard_error_eV": 0.08, "barrier_standard_error_is": "from these cells' scatter", "chemical_potentials_against_the_elements_eV": {"Ga": -0.45, "As": -0.45, "Nb": -0.89, "Pd": -0.3}, "cells": [{"contact_face": "(100)", "contact_strains_percent": [2.8, -0.1], "area_angstrom2": 64.3, "formula": "As36Ga34Nb12Pd42", "electron_barrier_eV": 0.42, "hole_barrier_eV": 0.81, "interface_energy_J_per_m2": 0.51, "rough_electron_barriers_at_the_semiconductors_upper_and_lower_faces_from_the_field_in_its_middle_eV": [0.27, 0.56], "k_mesh": [4, 4, 1], "largest_force_eV_per_angstrom": 0.08, "relaxation_settled": true, "thickest_mixed_layer_angstrom": 0.5, "contact_atoms": 54, "contact_atoms_over_3.6_angstrom_from_the_semiconductors": 26, "structure_from_the_learned_potential": {"lattice_angstrom": [[8.019, 0.0, 0.0], [0.0, 8.019, 0.0], [-2.012, 2.008, 37.636]], "species": ["Pd", "Pd", "Pd", "Pd", "Pd", "Pd", "Nb", "Nb", "Ga", "Pd", "Pd", "Nb", "Pd", "Pd", "Pd", "Pd", "As", "As", "As", "As", "Ga", "Ga", "Ga", "Ga", "As", "As", "As", "As", "Ga", "Ga", "Ga", "Ga", "As", "As", "As", "As", "Ga", "Ga", "Ga", "Ga", "As", "As", "As", "As", "Ga", "Ga", "Ga", "Ga", "As", "As", "As", "As", "Ga", "Ga", "Ga", "Ga", "As", "As", "As", "As", "Ga", "Ga", "Ga", "Ga", "As", "As", "As", "As", "Ga", "Ga", "Ga", "Ga", "As", "As", "As", "As", "Ga", "Ga", "Ga", "Ga", "As", "As", "As", "As", "Pd", "Pd", "Pd", "Pd", "Pd", "Pd", "Nb", "Ga", "Pd", "Pd", "Nb", "Nb", "Pd", "Pd", "Pd", "Pd", "Pd", "Pd", "Nb", "Nb", "Pd", "Pd", "Pd", "Pd", "Pd", "Pd", "Nb", "Nb", "Pd", "Pd", "Pd", "Pd", "Pd", "Pd", "Nb", "Nb", "Pd", "Pd", "Pd", "Pd"], "cartesian_positions_angstrom": [[2.014, 4.011, -15.032], [2.014, 8.004, -15.032], [7.988, 1.998, -15.009], [4.058, 1.998, -15.01], [6.025, 3.969, -14.941], [6.025, 0.026, -14.939], [8.013, 6.007, -14.936], [4.032, 6.007, -14.936], [2.016, 1.999, -13.425], [2.012, 6.005, -13.13], [6.022, 6.004, -13.092], [6.021, 1.995, -13.015], [0.041, 3.931, -12.985], [3.987, 0.062, -12.984], [0.045, 0.065, -12.985], [3.985, 3.929, -12.984], [0.022, 6.009, -11.5], [4.0, 6.008, -11.499], [8.014, 2.0, -11.324], [4.026, 1.997, -11.322], [6.021, 6.009, -10.007], [2.01, 6.009, -9.995], [6.019, 2.0, -9.842], [2.008, 1.999, -9.842], [6.016, 4.039, -8.522], [6.016, 7.979, -8.522], [2.007, 4.037, -8.516], [2.007, 7.981, -8.515], [8.017, 4.019, -7.088], [8.016, 8.007, -7.088], [4.016, 8.007, -7.088], [4.015, 4.019, -7.088], [4.009, 6.012, -5.669], [4.011, 2.003, -5.686], [8.021, 6.012, -5.669], [8.019, 2.003, -5.686], [6.015, 2.005, -4.253], [6.015, 6.015, -4.253], [2.005, 2.005, -4.253], [2.005, 6.015, -4.253], [6.015, 4.01, -2.835], [6.015, 0.0, -2.835], [2.005, 4.01, -2.835], [2.005, 0.0, -2.835], [0.0, 0.0, -1.418], [0.0, 4.01, -1.418], [4.01, 0.0, -1.418], [4.01, 4.01, -1.418], [0.0, 2.005, 0.0], [0.0, 6.015, 0.0], [4.01, 2.005, 0.0], [4.01, 6.015, 0.0], [2.005, 6.015, 1.418], [2.005, 2.005, 1.418], [6.015, 6.015, 1.418], [6.015, 2.005, 1.418], [2.005, 0.0, 2.835], [2.005, 4.01, 2.835], [6.015, 0.0, 2.835], [6.015, 4.01, 2.835], [4.01, 4.01, 4.253], [4.01, 0.0, 4.253], [8.019, 4.01, 4.253], [8.019, 0.0, 4.253], [4.008, 6.013, 5.684], [4.008, 2.006, 5.683], [8.018, 6.012, 5.676], [8.018, 2.006, 5.675], [1.998, 6.012, 7.087], [6.019, 6.012, 7.087], [1.998, 2.013, 7.086], [6.019, 2.013, 7.087], [6.007, 8.021, 8.513], [2.008, 0.002, 8.514], [2.007, 4.011, 8.532], [6.009, 4.011, 8.533], [-0.003, 8.02, 9.892], [4.007, 8.019, 9.922], [-0.002, 4.011, 9.921], [4.006, 4.007, 9.947], [4.012, 6.032, 11.401], [4.012, 1.984, 11.403], [0.001, 6.026, 11.43], [0.0, 1.993, 11.43], [2.046, 5.898, 12.972], [5.972, 5.898, 12.973], [5.975, 2.116, 12.974], [2.047, 2.119, 12.974], [4.009, 8.018, 13.089], [0.002, 8.018, 13.077], [0.001, 4.009, 13.127], [4.01, 4.012, 13.463], [-0.0, 1.984, 14.951], [-0.0, 6.034, 14.952], [2.0, 8.018, 14.966], [6.017, 8.018, 14.966], [6.08, 4.009, 15.019], [4.01, 6.041, 15.008], [1.937, 4.01, 15.019], [4.01, 1.978, 15.006], [-0.001, 8.019, 16.903], [4.009, 8.02, 16.904], [0.0, 4.009, 16.889], [4.009, 4.009, 16.93], [2.0, 6.046, 16.897], [6.022, 6.046, 16.897], [2.0, 1.973, 16.897], [6.022, 1.973, 16.897], [6.01, 4.009, 18.812], [2.009, 4.009, 18.812], [6.014, 8.017, 18.825], [2.006, 8.017, 18.825], [0.002, 2.017, 18.824], [4.012, 2.01, 18.816], [0.002, 6.0, 18.824], [4.011, 6.007, 18.816], [4.01, 8.017, 20.754], [0.0, 8.017, 20.725], [4.012, 4.007, 20.756], [0.001, 4.006, 20.725], [6.006, 6.032, 20.737], [2.018, 6.032, 20.737], [6.005, 1.983, 20.737], [2.019, 1.983, 20.737]]}, "structure_relaxed_in_r2scan": {"lattice_angstrom": [[8.019, 0.0, 0.0], [0.0, 8.019, 0.0], [-2.01, 2.011, 37.6]], "species": ["Pd", "Pd", "Pd", "Pd", "Pd", "Pd", "Nb", "Nb", "Ga", "Pd", "Pd", "Nb", "Pd", "Pd", "Pd", "Pd", "As", "As", "As", "As", "Ga", "Ga", "Ga", "Ga", "As", "As", "As", "As", "Ga", "Ga", "Ga", "Ga", "As", "As", "As", "As", "Ga", "Ga", "Ga", "Ga", "As", "As", "As", "As", "Ga", "Ga", "Ga", "Ga", "As", "As", "As", "As", "Ga", "Ga", "Ga", "Ga", "As", "As", "As", "As", "Ga", "Ga", "Ga", "Ga", "As", "As", "As", "As", "Ga", "Ga", "Ga", "Ga", "As", "As", "As", "As", "Ga", "Ga", "Ga", "Ga", "As", "As", "As", "As", "Pd", "Pd", "Pd", "Pd", "Pd", "Pd", "Nb", "Ga", "Pd", "Pd", "Nb", "Nb", "Pd", "Pd", "Pd", "Pd", "Pd", "Pd", "Nb", "Nb", "Pd", "Pd", "Pd", "Pd", "Pd", "Pd", "Nb", "Nb", "Pd", "Pd", "Pd", "Pd", "Pd", "Pd", "Nb", "Nb", "Pd", "Pd", "Pd", "Pd"], "cartesian_positions_angstrom": [[2.01, 3.996, -15.014], [2.01, 8.021, -15.014], [7.99, 1.999, -15.005], [4.049, 1.999, -15.005], [6.02, 3.954, -14.952], [6.02, 0.043, -14.952], [8.028, 6.008, -14.933], [4.011, 6.008, -14.933], [2.01, 1.999, -13.425], [2.01, 6.008, -13.146], [6.019, 6.008, -13.129], [6.019, 1.998, -13.108], [0.016, 3.945, -12.975], [4.004, 0.053, -12.975], [0.017, 0.053, -12.975], [4.004, 3.945, -12.975], [0.02, 6.01, -11.502], [3.998, 6.009, -11.502], [8.027, 2.0, -11.319], [4.01, 1.999, -11.32], [6.018, 6.01, -10.029], [2.009, 6.01, -9.998], [6.019, 2.001, -9.868], [2.009, 2.0, -9.851], [6.016, 4.043, -8.526], [6.016, 7.979, -8.526], [2.007, 4.037, -8.506], [2.007, 7.984, -8.506], [8.014, 4.015, -7.098], [8.014, 8.009, -7.098], [4.019, 8.009, -7.098], [4.019, 4.015, -7.098], [4.01, 6.013, -5.664], [4.012, 2.003, -5.676], [8.02, 6.013, -5.664], [8.018, 2.003, -5.676], [6.015, 2.005, -4.253], [6.015, 6.015, -4.253], [2.005, 2.005, -4.253], [2.005, 6.015, -4.253], [6.015, 4.01, -2.835], [6.015, 0.0, -2.835], [2.005, 4.01, -2.835], [2.005, 0.0, -2.835], [0.0, 0.0, -1.418], [0.0, 4.01, -1.418], [4.01, 0.0, -1.418], [4.01, 4.01, -1.418], [0.0, 2.005, 0.0], [0.0, 6.015, 0.0], [4.01, 2.005, 0.0], [4.01, 6.015, 0.0], [2.005, 6.015, 1.418], [2.005, 2.005, 1.418], [6.015, 6.015, 1.418], [6.015, 2.005, 1.418], [2.005, 0.0, 2.835], [2.005, 4.01, 2.835], [6.015, 0.0, 2.835], [6.015, 4.01, 2.835], [4.01, 4.01, 4.253], [4.01, 0.0, 4.253], [8.019, 4.01, 4.253], [8.019, 0.0, 4.253], [4.009, 6.012, 5.683], [4.009, 2.007, 5.683], [8.018, 6.013, 5.68], [8.018, 2.006, 5.68], [2.001, 6.011, 7.108], [6.016, 6.012, 7.107], [2.001, 2.009, 7.107], [6.016, 2.009, 7.108], [5.995, 8.02, 8.527], [2.022, 0.0, 8.527], [2.009, 4.01, 8.543], [6.008, 4.011, 8.543], [-0.002, 8.019, 9.897], [4.008, 8.019, 9.98], [-0.002, 4.01, 9.96], [4.009, 4.01, 9.978], [4.009, 6.014, 11.436], [4.009, 2.005, 11.436], [-0.0, 6.047, 11.414], [-0.0, 1.972, 11.414], [2.025, 5.947, 12.963], [5.994, 5.948, 12.963], [5.994, 2.071, 12.962], [2.025, 2.071, 12.963], [4.009, 8.019, 13.031], [-0.001, 8.019, 13.081], [-0.001, 4.01, 13.164], [4.009, 4.01, 13.491], [-0.001, 1.99, 14.947], [-0.001, 6.029, 14.948], [2.017, 8.019, 14.95], [6.002, 8.019, 14.95], [6.074, 4.01, 15.005], [4.009, 6.063, 14.973], [1.944, 4.009, 15.005], [4.009, 1.956, 14.973], [-0.001, 8.019, 16.882], [4.009, 8.019, 16.884], [-0.0, 4.009, 16.897], [4.009, 4.009, 16.907], [1.999, 6.054, 16.882], [6.019, 6.054, 16.883], [1.999, 1.965, 16.882], [6.019, 1.965, 16.882], [6.0, 4.009, 18.792], [2.018, 4.009, 18.793], [6.03, 8.019, 18.825], [1.989, 8.019, 18.825], [-0.0, 2.019, 18.806], [4.009, 2.012, 18.794], [-0.0, 6.0, 18.807], [4.009, 6.006, 18.794], [4.01, 8.019, 20.722], [-0.0, 8.019, 20.715], [4.01, 4.009, 20.709], [-0.0, 4.009, 20.716], [6.003, 6.032, 20.713], [2.016, 6.033, 20.713], [6.003, 1.986, 20.713], [2.016, 1.986, 20.713]]}}, {"contact_face": "(001)", "contact_strains_percent": [2.8, 2.8], "area_angstrom2": 64.3, "formula": "As28Ga32Nb12Pd46", "electron_barrier_eV": 0.51, "hole_barrier_eV": 0.71, "interface_energy_J_per_m2": 0.35, "depth_of_the_deepest_atom_whose_bonding_differs_from_the_bulks_angstrom": 4.2, "k_mesh": [4, 4, 1], "largest_force_eV_per_angstrom": 0.043, "relaxation_settled": true, "thickest_mixed_layer_angstrom": 0.4, "contact_atoms": 58, "contact_atoms_over_3.6_angstrom_from_the_semiconductors": 32, "structure_from_the_learned_potential": {"lattice_angstrom": [[8.019, 0.0, 0.0], [0.0, 8.019, 0.0], [1.993, 2.01, 35.109]], "species": ["Nb", "Pd", "Pd", "Pd", "Pd", "Nb", "Nb", "Nb", "Pd", "Pd", "Pd", "Pd", "Pd", "Pd", "Pd", "Pd", "Ga", "Ga", "Ga", "Ga", "Pd", "As", "As", "As", "As", "Ga", "Ga", "Ga", "Ga", "As", "As", "As", "As", "Ga", "Ga", "Ga", "Ga", "As", "As", "As", "As", "Ga", "Ga", "Ga", "Ga", "As", "As", "As", "As", "Ga", "Ga", "Ga", "Ga", "As", "As", "As", "As", "Ga", "Ga", "Ga", "Ga", "As", "As", "As", "As", "Ga", "Ga", "Ga", "Ga", "As", "As", "As", "As", "Pd", "Ga", "Ga", "Ga", "Ga", "Pd", "Pd", "Pd", "Pd", "Pd", "Pd", "Pd", "Pd", "Nb", "Nb", "Nb", "Pd", "Pd", "Pd", "Pd", "Nb", "Pd", "Pd", "Pd", "Pd", "Pd", "Pd", "Pd", "Pd", "Pd", "Pd", "Pd", "Pd", "Nb", "Nb", "Nb", "Nb", "Pd", "Pd", "Pd", "Pd", "Pd", "Pd", "Pd", "Pd"], "cartesian_positions_angstrom": [[4.016, 3.994, -13.666], [2.018, 1.963, -13.622], [6.013, 1.963, -13.622], [2.014, 6.032, -13.621], [6.018, 6.032, -13.621], [0.006, 4.001, -13.643], [0.006, 8.004, -13.639], [4.016, 8.011, -13.633], [6.013, 3.997, -11.792], [2.018, 3.997, -11.794], [0.008, 1.958, -11.756], [0.008, 6.029, -11.743], [4.017, 5.992, -11.735], [4.016, 2.0, -11.73], [2.042, 8.007, -11.667], [5.993, 8.007, -11.666], [6.014, 5.941, -10.059], [2.023, 5.941, -10.058], [6.029, 2.062, -10.058], [2.009, 2.062, -10.058], [0.003, 3.977, -9.729], [1.989, 8.011, -8.642], [6.036, 8.012, -8.642], [5.861, 4.005, -8.462], [2.163, 4.005, -8.46], [4.012, -0.002, -7.226], [0.002, -0.004, -7.15], [0.002, 4.006, -7.086], [4.013, 4.007, -6.873], [4.011, 6.09, -5.665], [4.01, 1.924, -5.664], [8.02, 6.022, -5.698], [8.02, 1.99, -5.699], [6.015, 2.005, -4.253], [6.015, 6.015, -4.253], [2.005, 2.005, -4.253], [2.005, 6.015, -4.253], [6.015, 4.01, -2.835], [6.015, 0.0, -2.835], [2.005, 4.01, -2.835], [2.005, 0.0, -2.835], [0.0, 0.0, -1.418], [0.0, 4.01, -1.418], [4.01, 0.0, -1.418], [4.01, 4.01, -1.418], [0.0, 2.005, 0.0], [0.0, 6.015, 0.0], [4.01, 2.005, 0.0], [4.01, 6.015, 0.0], [2.005, 6.015, 1.418], [2.005, 2.005, 1.418], [6.015, 6.015, 1.418], [6.015, 2.005, 1.418], [2.005, 0.0, 2.835], [2.005, 4.01, 2.835], [6.015, 0.0, 2.835], [6.015, 4.01, 2.835], [4.01, 4.01, 4.253], [4.01, 0.0, 4.253], [8.019, 4.01, 4.253], [8.019, 0.0, 4.253], [3.931, 6.014, 5.664], [3.998, 2.004, 5.7], [8.097, 6.014, 5.663], [8.028, 2.004, 5.699], [6.014, 6.019, 6.869], [6.013, 2.007, 7.089], [2.003, 2.005, 7.149], [2.004, 6.015, 7.224], [6.01, 4.171, 8.462], [6.011, 7.862, 8.462], [2.001, 0.017, 8.643], [2.0, 3.991, 8.643], [6.007, 2.007, 9.724], [4.068, 4.009, 10.055], [4.068, 8.02, 10.055], [7.946, 4.004, 10.056], [7.948, 0.004, 10.056], [1.998, 4.032, 11.662], [1.998, 7.988, 11.665], [8.005, 6.011, 11.726], [4.011, 6.012, 11.728], [3.976, 2.003, 11.745], [0.022, 2.002, 11.747], [6.008, 8.007, 11.786], [6.007, 4.013, 11.79], [1.996, 6.012, 13.629], [1.998, 2.006, 13.635], [6.005, 2.002, 13.641], [3.973, 8.012, 13.614], [0.02, 8.011, 13.614], [3.971, 4.012, 13.615], [0.022, 4.012, 13.615], [6.008, 6.016, 13.662], [6.009, 8.018, 15.59], [6.009, 4.005, 15.59], [1.999, 8.014, 15.601], [1.999, 4.008, 15.602], [8.013, 2.001, 15.593], [8.017, 6.011, 15.6], [4.004, 2.001, 15.594], [4.0, 6.011, 15.599], [6.007, 1.999, 17.545], [6.007, 6.01, 17.552], [1.997, 2.0, 17.551], [1.998, 6.009, 17.557], [4.002, 4.006, 17.553], [4.002, 8.016, 17.553], [8.012, 4.006, 17.553], [8.012, 8.016, 17.553], [4.007, 1.999, 19.503], [4.002, 6.009, 19.516], [8.013, 1.999, 19.503], [8.017, 6.009, 19.516], [6.01, 4.0, 19.504], [6.01, 8.016, 19.507], [2.0, 4.004, 19.513], [2.0, 8.012, 19.511]]}, "structure_relaxed_in_r2scan": {"lattice_angstrom": [[8.019, 0.0, 0.0], [0.0, 8.019, 0.0], [1.993, 2.01, 35.013]], "species": ["Nb", "Pd", "Pd", "Pd", "Pd", "Nb", "Nb", "Nb", "Pd", "Pd", "Pd", "Pd", "Pd", "Pd", "Pd", "Pd", "Ga", "Ga", "Ga", "Ga", "Pd", "As", "As", "As", "As", "Ga", "Ga", "Ga", "Ga", "As", "As", "As", "As", "Ga", "Ga", "Ga", "Ga", "As", "As", "As", "As", "Ga", "Ga", "Ga", "Ga", "As", "As", "As", "As", "Ga", "Ga", "Ga", "Ga", "As", "As", "As", "As", "Ga", "Ga", "Ga", "Ga", "As", "As", "As", "As", "Ga", "Ga", "Ga", "Ga", "As", "As", "As", "As", "Pd", "Ga", "Ga", "Ga", "Ga", "Pd", "Pd", "Pd", "Pd", "Pd", "Pd", "Pd", "Pd", "Nb", "Nb", "Nb", "Pd", "Pd", "Pd", "Pd", "Nb", "Pd", "Pd", "Pd", "Pd", "Pd", "Pd", "Pd", "Pd", "Pd", "Pd", "Pd", "Pd", "Nb", "Nb", "Nb", "Nb", "Pd", "Pd", "Pd", "Pd", "Pd", "Pd", "Pd", "Pd"], "cartesian_positions_angstrom": [[4.015, 4.001, -13.616], [2.014, 1.97, -13.576], [6.016, 1.97, -13.576], [2.01, 6.032, -13.576], [6.02, 6.032, -13.576], [0.005, 4.001, -13.61], [0.006, 8.01, -13.596], [4.015, 8.011, -13.592], [6.007, 4.002, -11.768], [2.022, 4.002, -11.768], [0.005, 1.973, -11.701], [0.005, 6.028, -11.694], [4.015, 6.002, -11.684], [4.015, 2.002, -11.68], [2.031, 8.012, -11.659], [5.999, 8.012, -11.659], [5.996, 5.946, -10.059], [2.033, 5.946, -10.059], [5.999, 2.064, -10.058], [2.029, 2.064, -10.058], [0.003, 3.99, -9.697], [1.99, 8.015, -8.643], [6.035, 8.016, -8.643], [5.845, 4.008, -8.478], [2.179, 4.008, -8.478], [4.012, -0.001, -7.238], [0.002, -0.001, -7.172], [0.002, 4.008, -7.119], [4.012, 4.009, -6.886], [4.01, 6.093, -5.664], [4.01, 1.925, -5.664], [8.02, 6.022, -5.706], [8.02, 1.996, -5.706], [6.015, 2.005, -4.253], [6.015, 6.015, -4.253], [2.005, 2.005, -4.253], [2.005, 6.015, -4.253], [6.015, 4.01, -2.835], [6.015, 0.0, -2.835], [2.005, 4.01, -2.835], [2.005, 0.0, -2.835], [0.0, 0.0, -1.418], [0.0, 4.01, -1.418], [4.01, 0.0, -1.418], [4.01, 4.01, -1.418], [0.0, 2.005, 0.0], [0.0, 6.015, 0.0], [4.01, 2.005, 0.0], [4.01, 6.015, 0.0], [2.005, 6.015, 1.418], [2.005, 2.005, 1.418], [6.015, 6.015, 1.418], [6.015, 2.005, 1.418], [2.005, 0.0, 2.835], [2.005, 4.01, 2.835], [6.015, 0.0, 2.835], [6.015, 4.01, 2.835], [4.01, 4.01, 4.253], [4.01, 0.0, 4.253], [8.019, 4.01, 4.253], [8.019, 0.0, 4.253], [3.93, 6.014, 5.668], [4.0, 2.005, 5.71], [8.096, 6.014, 5.668], [8.025, 2.005, 5.71], [6.012, 6.015, 6.895], [6.012, 2.006, 7.129], [2.002, 2.004, 7.179], [2.002, 6.014, 7.245], [6.01, 4.183, 8.493], [6.011, 7.846, 8.492], [2.001, 0.017, 8.653], [2.001, 3.992, 8.653], [6.008, 2.004, 9.709], [4.067, 4.026, 10.074], [4.067, 7.998, 10.073], [7.952, 4.027, 10.074], [7.952, -0.022, 10.073], [1.999, 4.028, 11.68], [1.999, 7.995, 11.68], [8.008, 6.012, 11.7], [4.009, 6.012, 11.7], [3.981, 2.002, 11.718], [0.016, 2.002, 11.717], [6.008, 8.006, 11.788], [6.008, 4.019, 11.788], [1.999, 6.012, 13.615], [1.999, 2.001, 13.618], [6.009, 2.002, 13.634], [3.978, 8.014, 13.599], [0.019, 8.014, 13.599], [3.977, 4.009, 13.599], [0.02, 4.01, 13.598], [6.008, 6.011, 13.639], [6.008, 8.02, 15.56], [6.008, 4.003, 15.561], [1.998, 8.016, 15.565], [1.998, 4.006, 15.564], [8.01, 2.002, 15.558], [8.015, 6.012, 15.556], [4.007, 2.002, 15.558], [4.002, 6.012, 15.556], [6.008, 2.001, 17.524], [6.008, 6.011, 17.521], [1.998, 2.001, 17.521], [1.998, 6.01, 17.519], [4.004, 4.008, 17.521], [4.005, 8.015, 17.521], [8.012, 4.008, 17.521], [8.011, 8.015, 17.521], [4.003, 2.001, 19.476], [3.999, 6.011, 19.481], [8.013, 2.001, 19.476], [8.017, 6.011, 19.481], [6.008, 4.004, 19.484], [6.008, 8.017, 19.486], [1.999, 4.009, 19.483], [1.999, 8.012, 19.482]]}}, {"contact_face": "(110)", "contact_strains_percent": [-0.1, -3.1], "area_angstrom2": 64.3, "formula": "As32Ga32Nb12Pd43", "electron_barrier_eV": 0.76, "hole_barrier_eV": 0.46, "interface_energy_J_per_m2": 0.74, "rough_electron_barriers_at_the_semiconductors_upper_and_lower_faces_from_the_field_in_its_middle_eV": [0.89, 0.64], "k_mesh": [4, 4, 1], "largest_force_eV_per_angstrom": 0.055, "relaxation_settled": true, "thickest_mixed_layer_angstrom": 0.9, "contact_atoms": 55, "contact_atoms_over_3.6_angstrom_from_the_semiconductors": 30, "structure_from_the_learned_potential": {"lattice_angstrom": [[-8.019, 0.0, 0.0], [-4.01, -8.019, 0.0], [2.178, 0.839, 35.368]], "species": ["Pd", "Pd", "Pd", "Pd", "Pd", "Pd", "Nb", "Nb", "Nb", "Pd", "Pd", "Pd", "Pd", "Pd", "Pd", "Pd", "Pd", "Pd", "Ga", "Ga", "Ga", "Ga", "As", "Pd", "As", "As", "As", "Ga", "Ga", "Ga", "Ga", "As", "As", "As", "As", "Ga", "Ga", "Ga", "Ga", "As", "As", "As", "As", "Ga", "Ga", "Ga", "Ga", "As", "As", "As", "As", "Ga", "Ga", "Ga", "Ga", "As", "As", "As", "As", "Ga", "Ga", "Ga", "Ga", "As", "As", "As", "As", "Ga", "Ga", "Ga", "Ga", "As", "As", "As", "As", "Ga", "Ga", "Ga", "Ga", "As", "As", "As", "As", "Pd", "Pd", "Pd", "Pd", "Pd", "Pd", "Pd", "Pd", "Nb", "Nb", "Pd", "Nb", "Pd", "Pd", "Pd", "Pd", "Pd", "Pd", "Nb", "Nb", "Nb", "Pd", "Pd", "Pd", "Pd", "Pd", "Pd", "Pd", "Pd", "Pd", "Nb", "Nb", "Nb", "Pd", "Pd", "Pd"], "cartesian_positions_angstrom": [[-8.194, -6.683, -14.325], [-4.181, -1.335, -14.326], [-4.184, -4.005, -14.288], [-8.195, -4.013, -14.288], [-4.183, -6.679, -14.269], [-8.195, -1.34, -14.269], [-6.179, -8.022, -12.972], [-6.196, -2.688, -12.919], [-10.207, -5.331, -12.919], [-6.175, -5.322, -12.876], [-2.168, -2.699, -12.872], [-10.21, -8.018, -12.86], [-8.188, -6.673, -11.609], [-4.181, -1.338, -11.606], [-4.2, -6.668, -11.452], [-8.216, -1.342, -11.454], [-4.179, -4.002, -11.425], [-8.177, -4.007, -11.426], [-6.278, -5.702, -10.264], [-2.27, -2.31, -10.263], [-6.137, -2.073, -10.108], [-10.14, -5.97, -10.102], [-5.065, -8.021, -9.428], [-7.45, -8.012, -9.31], [-5.865, -0.013, -8.657], [-2.028, -4.037, -8.53], [-6.037, -3.991, -8.522], [-11.884, -8.022, -7.182], [-4.02, -4.031, -7.119], [-8.035, -3.993, -7.118], [-4.011, -0.005, -6.966], [-4.014, -6.039, -5.712], [-8.014, -5.983, -5.657], [-8.026, -1.986, -5.711], [-4.004, -2.043, -5.656], [-6.015, -2.005, -4.253], [-2.005, -2.005, -4.253], [-6.015, -6.015, -4.253], [-10.024, -6.015, -4.253], [-6.015, 0.0, -2.835], [-2.005, 0.0, -2.835], [-6.015, -4.01, -2.835], [-2.005, -4.01, -2.835], [-4.01, -4.01, -1.418], [-8.019, -4.01, -1.418], [0.0, 0.0, -1.418], [-4.01, 0.0, -1.418], [-4.01, -2.005, 0.0], [-8.019, -2.005, 0.0], [-4.01, -6.015, 0.0], [-8.019, -6.015, 0.0], [-10.024, -6.015, 1.418], [-6.015, -6.015, 1.418], [-6.015, -2.005, 1.418], [-2.005, -2.005, 1.418], [-2.005, -4.01, 2.835], [-6.015, -4.01, 2.835], [-6.015, 0.0, 2.835], [-2.005, 0.0, 2.835], [-8.019, -8.019, 4.253], [-4.01, -8.019, 4.253], [-4.01, -4.01, 4.253], [-8.019, -4.01, 4.253], [-8.021, -6.015, 5.674], [-4.011, -6.015, 5.678], [-4.01, -2.006, 5.67], [-8.021, -2.004, 5.661], [-6.022, -2.003, 7.081], [-2.0, -2.003, 7.082], [-6.019, -6.012, 7.1], [-10.023, -6.012, 7.1], [-10.012, -3.995, 8.513], [-6.034, -3.996, 8.512], [-6.021, -0.013, 8.515], [-2.002, -0.012, 8.515], [-4.014, -3.998, 9.896], [-4.012, -0.014, 9.925], [-4.011, -8.008, 9.942], [-8.023, -4.013, 9.962], [-4.008, -5.976, 11.353], [-8.019, -6.049, 11.382], [-8.017, -1.987, 11.443], [-4.009, -2.019, 11.456], [-5.966, -0.493, 12.68], [-2.052, -0.493, 12.682], [-5.974, -3.16, 12.698], [-2.046, -3.159, 12.697], [-10.043, -5.835, 12.776], [-5.996, -5.834, 12.774], [-4.01, -7.206, 14.061], [-8.021, -4.486, 14.064], [-8.018, -1.83, 14.099], [-8.019, -7.182, 14.09], [-4.013, -1.825, 14.118], [-4.009, -4.498, 14.126], [-6.026, -0.494, 15.492], [-1.997, -0.494, 15.488], [-6.032, -3.169, 15.498], [-1.99, -3.168, 15.498], [-10.022, -5.842, 15.514], [-6.021, -5.842, 15.51], [-8.02, -4.508, 16.83], [-4.01, -1.83, 16.858], [-4.01, -7.183, 16.817], [-4.011, -4.503, 16.882], [-8.02, -1.832, 16.914], [-8.024, -7.181, 16.888], [-2.009, -3.17, 18.288], [-6.014, -0.495, 18.289], [-6.014, -5.844, 18.278], [-10.027, -5.843, 18.295], [-6.013, -3.172, 18.288], [-2.008, -0.494, 18.273], [-8.025, -7.177, 19.734], [-4.008, -4.505, 19.711], [-8.018, -1.839, 19.703], [-4.001, -7.179, 19.676], [-8.025, -4.508, 19.668], [-4.016, -1.831, 19.675]]}, "structure_relaxed_in_r2scan": {"lattice_angstrom": [[-8.019, 0.0, 0.0], [-4.01, -8.019, 0.0], [2.199, 0.832, 35.337]], "species": ["Pd", "Pd", "Pd", "Pd", "Pd", "Pd", "Nb", "Nb", "Nb", "Pd", "Pd", "Pd", "Pd", "Pd", "Pd", "Pd", "Pd", "Pd", "Ga", "Ga", "Ga", "Ga", "As", "Pd", "As", "As", "As", "Ga", "Ga", "Ga", "Ga", "As", "As", "As", "As", "Ga", "Ga", "Ga", "Ga", "As", "As", "As", "As", "Ga", "Ga", "Ga", "Ga", "As", "As", "As", "As", "Ga", "Ga", "Ga", "Ga", "As", "As", "As", "As", "Ga", "Ga", "Ga", "Ga", "As", "As", "As", "As", "Ga", "Ga", "Ga", "Ga", "As", "As", "As", "As", "Ga", "Ga", "Ga", "Ga", "As", "As", "As", "As", "Pd", "Pd", "Pd", "Pd", "Pd", "Pd", "Pd", "Pd", "Nb", "Nb", "Pd", "Nb", "Pd", "Pd", "Pd", "Pd", "Pd", "Pd", "Nb", "Nb", "Nb", "Pd", "Pd", "Pd", "Pd", "Pd", "Pd", "Pd", "Pd", "Pd", "Nb", "Nb", "Nb", "Pd", "Pd", "Pd"], "cartesian_positions_angstrom": [[-8.21, -6.683, -14.308], [-4.2, -1.334, -14.309], [-4.204, -4.004, -14.283], [-8.216, -4.011, -14.288], [-4.204, -6.671, -14.237], [-8.212, -1.341, -14.234], [-6.214, -8.024, -12.924], [-6.211, -2.695, -12.898], [-10.218, -5.328, -12.896], [-6.212, -5.313, -12.881], [-2.193, -2.703, -12.873], [-10.235, -8.014, -12.825], [-8.196, -6.668, -11.586], [-4.194, -1.348, -11.595], [-4.249, -6.671, -11.431], [-8.26, -1.348, -11.42], [-4.187, -4.009, -11.429], [-8.194, -4.009, -11.43], [-6.308, -5.708, -10.241], [-2.311, -2.314, -10.239], [-6.15, -2.05, -10.114], [-10.153, -5.963, -10.114], [-4.958, -8.008, -9.41], [-7.346, -8.03, -9.314], [-5.803, -0.002, -8.682], [-2.047, -4.054, -8.528], [-6.052, -3.965, -8.532], [-11.802, -8.02, -7.176], [-4.037, -4.023, -7.117], [-8.046, -3.994, -7.121], [-3.979, 0.001, -6.976], [-4.009, -6.036, -5.711], [-8.011, -5.98, -5.659], [-8.02, -1.983, -5.711], [-4.001, -2.038, -5.658], [-6.015, -2.005, -4.253], [-2.005, -2.005, -4.253], [-6.015, -6.015, -4.253], [-10.024, -6.015, -4.253], [-6.015, 0.0, -2.835], [-2.005, 0.0, -2.835], [-6.015, -4.01, -2.835], [-2.005, -4.01, -2.835], [-4.01, -4.01, -1.418], [-8.019, -4.01, -1.418], [0.0, 0.0, -1.418], [-4.01, 0.0, -1.418], [-4.01, -2.005, 0.0], [-8.019, -2.005, 0.0], [-4.01, -6.015, 0.0], [-8.019, -6.015, 0.0], [-10.024, -6.015, 1.418], [-6.015, -6.015, 1.418], [-6.015, -2.005, 1.418], [-2.005, -2.005, 1.418], [-2.005, -4.01, 2.835], [-6.015, -4.01, 2.835], [-6.015, 0.0, 2.835], [-2.005, 0.0, 2.835], [-8.019, -8.019, 4.253], [-4.01, -8.019, 4.253], [-4.01, -4.01, 4.253], [-8.019, -4.01, 4.253], [-8.02, -6.012, 5.675], [-4.012, -6.011, 5.677], [-4.011, -2.005, 5.674], [-8.021, -2.005, 5.659], [-6.026, -2.0, 7.085], [-1.996, -1.998, 7.087], [-6.018, -6.007, 7.107], [-10.024, -6.006, 7.104], [-10.011, -3.988, 8.52], [-6.022, -3.988, 8.522], [-6.029, -0.004, 8.509], [-2.005, -0.005, 8.516], [-4.005, -3.957, 9.946], [-4.021, -0.016, 9.937], [-4.015, -7.998, 9.959], [-8.017, -3.994, 9.98], [-4.009, -5.963, 11.37], [-8.021, -6.053, 11.371], [-8.02, -1.965, 11.43], [-4.01, -1.974, 11.511], [-5.982, -0.506, 12.667], [-2.043, -0.508, 12.66], [-5.985, -3.177, 12.665], [-2.034, -3.181, 12.669], [-10.032, -5.856, 12.769], [-6.006, -5.853, 12.766], [-4.001, -7.22, 14.082], [-8.028, -4.489, 14.062], [-8.023, -1.832, 14.093], [-8.014, -7.197, 14.079], [-4.01, -1.835, 14.138], [-4.019, -4.515, 14.072], [-6.021, -0.499, 15.506], [-1.997, -0.498, 15.495], [-6.03, -3.179, 15.485], [-1.998, -3.177, 15.496], [-10.023, -5.847, 15.503], [-6.018, -5.849, 15.501], [-8.022, -4.512, 16.817], [-4.008, -1.835, 16.865], [-4.009, -7.188, 16.831], [-4.013, -4.508, 16.868], [-8.017, -1.836, 16.908], [-8.024, -7.186, 16.883], [-2.007, -3.173, 18.279], [-6.009, -0.5, 18.288], [-6.016, -5.849, 18.274], [-10.025, -5.846, 18.281], [-6.015, -3.175, 18.274], [-2.009, -0.499, 18.274], [-8.036, -7.177, 19.737], [-4.009, -4.509, 19.678], [-8.017, -1.839, 19.686], [-3.996, -7.184, 19.684], [-8.028, -4.518, 19.659], [-4.018, -1.832, 19.671]]}}, {"contact_face": "(001)", "contact_strains_percent": [2.8, 2.8], "area_angstrom2": 80.4, "formula": "As35Ga40Nb15Pd59", "electron_barrier_eV": 0.66, "hole_barrier_eV": 0.56, "interface_energy_J_per_m2": 0.69, "depth_of_the_deepest_atom_whose_bonding_differs_from_the_bulks_angstrom": 4.2, "k_mesh": [4, 4, 1], "largest_force_eV_per_angstrom": 0.06, "relaxation_settled": true, "thickest_mixed_layer_angstrom": 0.5, "contact_atoms": 74, "contact_atoms_over_3.6_angstrom_from_the_semiconductors": 47, "structure_from_the_learned_potential": {"lattice_angstrom": [[4.01, 8.019, 0.0], [-8.019, 4.01, 0.0], [0.708, -3.814, 35.337]], "species": ["Pd", "Nb", "Nb", "Pd", "Nb", "Pd", "Nb", "Pd", "Pd", "Nb", "Pd", "Pd", "Pd", "Pd", "Pd", "Pd", "Pd", "Pd", "Pd", "Pd", "Ga", "Ga", "Ga", "Pd", "Ga", "Ga", "Pd", "As", "As", "As", "As", "As", "Ga", "Ga", "Ga", "Ga", "Ga", "As", "As", "As", "As", "As", "Ga", "Ga", "Ga", "Ga", "Ga", "As", "As", "As", "As", "As", "Ga", "Ga", "Ga", "Ga", "Ga", "As", "As", "As", "As", "As", "Ga", "Ga", "Ga", "Ga", "Ga", "As", "As", "As", "As", "As", "Ga", "Ga", "Ga", "Ga", "Ga", "As", "As", "As", "As", "As", "Ga", "Ga", "Ga", "Ga", "Ga", "As", "As", "As", "As", "As", "Pd", "Ga", "Ga", "Pd", "Ga", "Ga", "Ga", "Pd", "Pd", "Pd", "Pd", "Pd", "Pd", "Pd", "Pd", "Pd", "Pd", "Nb", "Nb", "Pd", "Pd", "Nb", "Pd", "Nb", "Pd", "Nb", "Pd", "Pd", "Pd", "Pd", "Pd", "Pd", "Pd", "Pd", "Pd", "Pd", "Pd", "Pd", "Pd", "Pd", "Pd", "Pd", "Nb", "Nb", "Nb", "Nb", "Nb", "Pd", "Pd", "Pd", "Pd", "Pd", "Pd", "Pd", "Pd", "Pd", "Pd"], "cartesian_positions_angstrom": [[-4.084, 4.087, -13.833], [-6.883, 4.493, -13.77], [-1.27, 3.705, -13.762], [-0.868, 6.502, -13.709], [-3.67, 6.935, -13.752], [-3.269, 9.731, -13.709], [-0.484, 9.299, -13.747], [1.51, 3.345, -13.686], [-1.654, 0.865, -13.685], [1.914, 6.129, -13.667], [-5.257, 5.661, -11.963], [-2.895, 2.52, -11.933], [-2.552, 5.275, -11.929], [-5.605, 2.905, -11.901], [-4.879, 8.55, -11.802], [-0.054, 2.098, -11.812], [-2.073, 8.093, -11.817], [3.549, 7.321, -11.752], [0.724, 7.715, -11.752], [0.306, 4.924, -11.736], [-3.008, 9.853, -10.142], [-1.233, 6.24, -10.066], [1.918, 6.068, -10.02], [-4.032, 4.061, -9.87], [-1.608, 1.957, -9.883], [-6.478, 6.127, -9.863], [-3.891, 6.902, -9.739], [-6.236, 3.924, -8.705], [-1.826, 4.108, -8.648], [-1.935, 8.159, -8.568], [2.013, 8.026, -8.479], [2.01, 4.087, -8.468], [-4.024, 4.014, -7.265], [-3.953, 7.916, -7.09], [0.036, 8.1, -7.051], [3.976, 7.963, -7.023], [0.028, 4.016, -7.005], [-4.009, 2.083, -5.699], [-4.015, 5.938, -5.7], [-3.999, 9.954, -5.669], [0.002, 1.981, -5.659], [-0.008, 6.057, -5.667], [2.005, 6.015, -4.253], [-2.005, 2.005, -4.253], [-2.005, 6.015, -4.253], [-2.005, 10.024, -4.253], [-6.015, 6.015, -4.253], [2.005, 8.019, -2.835], [-2.005, 4.01, -2.835], [-2.005, 8.019, -2.835], [-6.015, 4.01, -2.835], [2.005, 4.01, -2.835], [-4.01, 8.019, -1.418], [4.01, 8.019, -1.418], [0.0, 4.01, -1.418], [0.0, 8.019, -1.418], [-4.01, 4.01, -1.418], [-4.01, 10.024, 0.0], [0.0, 2.005, 0.0], [0.0, 6.015, 0.0], [-4.01, 2.005, 0.0], [-4.01, 6.015, 0.0], [-2.005, 6.015, 1.418], [-2.005, 10.024, 1.418], [-6.015, 6.015, 1.418], [2.005, 6.015, 1.418], [-2.005, 2.005, 1.418], [-2.005, 8.019, 2.835], [-6.015, 4.01, 2.835], [2.005, 4.01, 2.835], [2.005, 8.019, 2.835], [-2.005, 4.01, 2.835], [0.0, 4.01, 4.253], [0.0, 8.019, 4.253], [-4.01, 4.01, 4.253], [-4.01, 8.019, 4.253], [0.0, 0.0, 4.253], [-0.086, 6.014, 5.688], [-3.995, 1.997, 5.648], [-3.958, 6.019, 5.716], [-4.032, 10.013, 5.656], [0.053, 2.02, 5.682], [1.94, 6.062, 7.001], [-1.978, 1.981, 7.024], [-2.003, 9.962, 7.014], [-5.946, 6.136, 7.122], [-2.019, 6.014, 7.266], [-6.093, 3.965, 8.394], [2.007, 8.022, 8.466], [1.792, 4.207, 8.601], [-1.936, 3.818, 8.671], [-1.954, 8.12, 8.691], [-5.454, 6.104, 9.768], [-4.147, 3.566, 9.836], [-4.164, 8.637, 9.888], [-2.607, 5.944, 9.904], [-4.046, 11.778, 9.911], [0.212, 8.335, 10.084], [-0.054, 2.912, 10.182], [-1.788, 1.515, 11.77], [-3.409, 10.249, 11.778], [1.831, 6.726, 11.808], [-0.526, 9.978, 11.798], [1.515, 3.933, 11.858], [-7.049, 5.079, 11.849], [-1.346, 4.358, 11.884], [-0.973, 7.083, 11.91], [-3.729, 7.442, 11.988], [-4.132, 4.736, 12.002], [3.411, 7.897, 13.708], [0.254, 5.511, 13.744], [-5.834, 3.464, 13.702], [0.636, 8.342, 13.714], [-2.96, 3.088, 13.758], [-0.177, 2.715, 13.718], [-2.154, 8.713, 13.791], [-4.959, 9.138, 13.757], [-5.41, 6.331, 13.788], [-2.532, 5.892, 13.836], [-1.354, 4.285, 15.741], [-3.775, 7.515, 15.73], [1.842, 6.719, 15.724], [-0.563, 9.922, 15.721], [-7.0, 5.103, 15.702], [-0.941, 7.122, 15.738], [-3.374, 10.33, 15.727], [-1.767, 1.49, 15.717], [-4.195, 4.685, 15.714], [1.438, 3.908, 15.725], [0.244, 5.501, 17.682], [-2.174, 8.716, 17.677], [3.446, 7.915, 17.686], [-2.977, 3.104, 17.68], [-5.384, 6.302, 17.665], [-4.972, 9.113, 17.679], [0.645, 8.32, 17.69], [-5.784, 3.512, 17.68], [-0.158, 2.692, 17.679], [-2.581, 5.901, 17.668], [1.443, 3.889, 19.642], [-0.982, 7.094, 19.611], [-3.369, 10.314, 19.644], [-1.754, 1.508, 19.626], [-4.178, 4.721, 19.65], [1.86, 6.682, 19.63], [-0.58, 9.941, 19.63], [-6.969, 5.113, 19.643], [-1.367, 4.302, 19.631], [-3.786, 7.502, 19.638]]}, "structure_relaxed_in_r2scan": {"lattice_angstrom": [[4.01, 8.019, 0.0], [-8.019, 4.01, 0.0], [0.699, -3.796, 35.25]], "species": ["Pd", "Nb", "Nb", "Pd", "Nb", "Pd", "Nb", "Pd", "Pd", "Nb", "Pd", "Pd", "Pd", "Pd", "Pd", "Pd", "Pd", "Pd", "Pd", "Pd", "Ga", "Ga", "Ga", "Pd", "Ga", "Ga", "Pd", "As", "As", "As", "As", "As", "Ga", "Ga", "Ga", "Ga", "Ga", "As", "As", "As", "As", "As", "Ga", "Ga", "Ga", "Ga", "Ga", "As", "As", "As", "As", "As", "Ga", "Ga", "Ga", "Ga", "Ga", "As", "As", "As", "As", "As", "Ga", "Ga", "Ga", "Ga", "Ga", "As", "As", "As", "As", "As", "Ga", "Ga", "Ga", "Ga", "Ga", "As", "As", "As", "As", "As", "Ga", "Ga", "Ga", "Ga", "Ga", "As", "As", "As", "As", "As", "Pd", "Ga", "Ga", "Pd", "Ga", "Ga", "Ga", "Pd", "Pd", "Pd", "Pd", "Pd", "Pd", "Pd", "Pd", "Pd", "Pd", "Nb", "Nb", "Pd", "Pd", "Nb", "Pd", "Nb", "Pd", "Nb", "Pd", "Pd", "Pd", "Pd", "Pd", "Pd", "Pd", "Pd", "Pd", "Pd", "Pd", "Pd", "Pd", "Pd", "Pd", "Pd", "Nb", "Nb", "Nb", "Nb", "Nb", "Pd", "Pd", "Pd", "Pd", "Pd", "Pd", "Pd", "Pd", "Pd", "Pd"], "cartesian_positions_angstrom": [[-4.068, 4.077, -13.789], [-6.866, 4.524, -13.744], [-1.272, 3.671, -13.732], [-0.85, 6.496, -13.657], [-3.671, 6.93, -13.726], [-3.259, 9.716, -13.674], [-0.466, 9.284, -13.723], [1.532, 3.351, -13.659], [-1.652, 0.847, -13.654], [1.94, 6.105, -13.65], [-5.241, 5.669, -11.927], [-2.887, 2.497, -11.891], [-2.548, 5.272, -11.903], [-5.588, 2.907, -11.879], [-4.858, 8.528, -11.774], [-0.039, 2.095, -11.82], [-2.062, 8.089, -11.782], [3.568, 7.307, -11.756], [0.738, 7.704, -11.743], [0.321, 4.916, -11.725], [-2.994, 9.884, -10.16], [-1.241, 6.246, -10.065], [1.957, 6.079, -10.025], [-4.027, 4.039, -9.884], [-1.533, 1.929, -9.866], [-6.521, 6.147, -9.843], [-3.903, 6.858, -9.66], [-6.224, 3.942, -8.678], [-1.843, 4.113, -8.655], [-1.946, 8.194, -8.596], [1.997, 8.009, -8.461], [1.988, 4.127, -8.466], [-4.042, 4.02, -7.271], [-3.963, 7.911, -7.123], [0.018, 8.104, -7.057], [3.967, 7.952, -7.02], [0.029, 4.011, -7.007], [-4.007, 2.084, -5.692], [-4.017, 5.946, -5.696], [-3.998, 9.941, -5.669], [-0.002, 1.975, -5.657], [-0.018, 6.059, -5.669], [2.005, 6.015, -4.253], [-2.005, 2.005, -4.253], [-2.005, 6.015, -4.253], [-2.005, 10.024, -4.253], [-6.015, 6.015, -4.253], [2.005, 8.019, -2.835], [-2.005, 4.01, -2.835], [-2.005, 8.019, -2.835], [-6.015, 4.01, -2.835], [2.005, 4.01, -2.835], [-4.01, 8.019, -1.418], [4.01, 8.019, -1.418], [0.0, 4.01, -1.418], [0.0, 8.019, -1.418], [-4.01, 4.01, -1.418], [-4.01, 10.024, 0.0], [0.0, 2.005, 0.0], [0.0, 6.015, 0.0], [-4.01, 2.005, 0.0], [-4.01, 6.015, 0.0], [-2.005, 6.015, 1.418], [-2.005, 10.024, 1.418], [-6.015, 6.015, 1.418], [2.005, 6.015, 1.418], [-2.005, 2.005, 1.418], [-2.005, 8.019, 2.835], [-6.015, 4.01, 2.835], [2.005, 4.01, 2.835], [2.005, 8.019, 2.835], [-2.005, 4.01, 2.835], [0.0, 4.01, 4.253], [0.0, 8.019, 4.253], [-4.01, 4.01, 4.253], [-4.01, 8.019, 4.253], [0.0, 0.0, 4.253], [-0.096, 6.018, 5.669], [-4.001, 1.994, 5.649], [-3.968, 6.019, 5.725], [-4.043, 9.997, 5.667], [0.065, 2.018, 5.681], [1.914, 6.054, 7.004], [-1.977, 1.988, 7.012], [-2.009, 9.952, 7.033], [-5.951, 6.116, 7.165], [-2.012, 6.012, 7.284], [-6.098, 3.926, 8.417], [2.025, 8.022, 8.429], [1.735, 4.227, 8.652], [-1.91, 3.834, 8.65], [-1.918, 8.102, 8.753], [-5.471, 6.13, 9.739], [-4.115, 3.541, 9.82], [-4.199, 8.666, 9.913], [-2.643, 5.967, 9.934], [-4.07, 11.808, 9.928], [0.311, 8.381, 10.132], [-0.094, 2.889, 10.242], [-1.771, 1.518, 11.786], [-3.383, 10.277, 11.801], [1.846, 6.735, 11.803], [-0.534, 10.004, 11.81], [1.528, 3.942, 11.819], [-7.024, 5.086, 11.854], [-1.355, 4.371, 11.86], [-0.968, 7.097, 11.862], [-3.738, 7.446, 11.977], [-4.158, 4.756, 11.978], [3.441, 7.904, 13.715], [0.255, 5.528, 13.733], [-5.827, 3.481, 13.71], [0.645, 8.338, 13.682], [-2.991, 3.117, 13.754], [-0.166, 2.735, 13.693], [-2.157, 8.709, 13.778], [-4.965, 9.144, 13.73], [-5.415, 6.324, 13.781], [-2.506, 5.906, 13.802], [-1.356, 4.294, 15.709], [-3.772, 7.518, 15.711], [1.846, 6.722, 15.696], [-0.558, 9.922, 15.701], [-7.0, 5.116, 15.686], [-0.934, 7.13, 15.716], [-3.376, 10.325, 15.708], [-1.764, 1.491, 15.682], [-4.187, 4.702, 15.697], [1.438, 3.914, 15.694], [0.244, 5.505, 17.652], [-2.167, 8.721, 17.652], [3.451, 7.92, 17.651], [-2.968, 3.112, 17.643], [-5.386, 6.309, 17.645], [-4.974, 9.113, 17.648], [0.65, 8.327, 17.657], [-5.784, 3.518, 17.644], [-0.161, 2.703, 17.644], [-2.567, 5.91, 17.634], [1.44, 3.893, 19.605], [-0.979, 7.107, 19.579], [-3.369, 10.323, 19.594], [-1.751, 1.513, 19.586], [-4.172, 4.729, 19.601], [1.862, 6.689, 19.585], [-0.573, 9.952, 19.585], [-6.975, 5.123, 19.606], [-1.365, 4.307, 19.601], [-3.786, 7.504, 19.597]]}}], "notes_on_the_results": {"notes": ["the search could add or remove atoms at the chemical potentials given, as if from a reservoir, and the interface energy includes what that gained; had the two crystals been their only source, with pure elements left over, the same cells would give 1.03 J/m², or less if those elements reacted in turn", "the calculated gap is 0.2 to 0.4 eV narrower than the measured one"]}, "run_times": ["structure search with the learned potential PET-MAD, 4 runs (118 to 149 atoms): 659 to 1,247 s each on 16 vCPUs (AMD EPYC).", "r²SCAN relaxation in our DFT code, 4 runs (118 to 149 atoms): 146 to 543 s each on 16 vCPUs (AMD EPYC, Intel Xeon).", "r²SCAN single point in our DFT code (124 atoms): 1,126 s on 16 vCPUs (AMD EPYC).", "r²SCAN single point in our DFT code, 2 runs (118 to 119 atoms): 270 to 286 s each on 16 vCPUs (AMD EPYC).", "r²SCAN single point in our DFT code (149 atoms): 313 s on 60 vCPUs (AMD EPYC)."]}